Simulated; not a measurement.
{"material": "amorphous SiO₂/largely crystalline HfO₂ with an oxide layer of 75% Zr and 25% Na", "family": "dipole layers between amorphous silica and largely crystalline hafnia", "design": {"dopant": "Zr", "codopant": "Na", "share": 25}, "added_cations_1e14_per_cm2": {"Na": 1.81, "Zr": 5.44}, "method": "Learned potentials made this structure. NEP89 quenched the two films, and PET-MAD relaxed them, and then, with every mass set to 25 u, melted the middle of the stack at 5000 K, held it at 3200 K for 4.5 ps, cooled it to 1400 K in 9 ps and then to 100 K, and relaxed it. r²SCAN at 500 eV (PAW, Γ point, dipole correction) then relaxed it for up to 12 steps, towards 0.12 eV/Å. Atoms tagged 0 stayed where the potentials put them, and those tagged 2 moved as one body. The undoped stacks' and crystalline oxides' values were calculated beforehand in the DFT code, with the same PAW files. A threshold shift is the vacuum step of a blank, which is the same stack with a layer of HfO₂, less this stack's.", "check_against_measurements": "This method missed its check: for six elements, differences between mean shifts were 0.32 V off, where 0.25 was allowed and predicting no change gives 0.44. That supports a large change's direction, and not its size. The other quantities are unchecked. No measured shift was compared for Na. No measured shift was compared for Zr.", "limits": "There is no silicon channel, gate metal or fixed charge, and the layer was put at the interface by hand. The potentials have no explicit long-range electrostatics. PET-MAD's energies favour large dipoles more than r²SCAN's do, so it probably exaggerates differences between layers. The slab's free faces can set its gap. The melt's height is fixed by an assumed volume for each oxide, which the added thickness mostly repeats.", "note": "This is one small glass. Its step scatters from glass to glass by 0.6 to 1.2 V, depending on the layer, so only the mean of many is a prediction. A state's shares are as the DFT code divides it among the atoms, and another division would give other shares.", "zero_of_the_shifts": "The blank only adds HfO₂ to HfO₂, which should shift nothing, yet its vacuum step lies 0.26 ± 0.05 V from that of the stack with no layer, for an unknown cause. So the zero of these shifts is unsure by about that much, and those from the blank were mostly more negative than the measured ones.", "threshold_shift_of_all_cells_V": {"mean": -0.462, "standard_error": 0.076, "cells": 128, "mean_from_the_stack_with_no_layer": -0.198}, "r2SCAN": {"vacuum_step_hafnia_less_silica_eV": -1.729, "slab_gap_eV": 4.026, "highest_filled_state_shares": {"O": 0.95, "Si": 0.03, "Hf": 0.01, "Zr": 0.02, "Na": 0.0}, "lowest_empty_state_shares": {"O": 0.39, "Si": 0.0, "Hf": 0.61, "Zr": 0.0, "Na": 0.0}, "threshold_shift_V": 0.378, "largest_force_left_eV_per_angstrom": 0.056, "dopants": {"Na": {"effective_coordination_number": 4.39, "oxygen_bond_angstrom": 2.522, "share_of_its_oxygens_on_Si": 0.78, "share_of_its_oxygens_on_Hf": 0.22}, "Zr": {"effective_coordination_number": 5.02, "oxygen_bond_angstrom": 2.067, "share_of_its_oxygens_on_Si": 0.36, "share_of_its_oxygens_on_Hf": 0.64}}, "Si_O_Si_bridges": 43, "oxygens_on_one_Si": 10, "O_O_bonds": 0}, "structure_from_the_learned_potentials": {"cell_angstrom": [10.5, 10.5, 28.0], "elements": "O O O O Si O O Si O Si O Si O O O O O Si Si O O Si Si Si O Si O O O Si O O O Si Si O O O Si O Si O O Si O Si O O Si O O O O O Si O O O O O O Si O Si Si O O O Si O O Si O O Hf O O O O O Hf O Hf Hf O O O Hf Hf O Hf Hf O O Hf Hf O O O O O O O O O Hf O O Hf Hf O O O O O O O Hf O O O Hf Hf Hf O Hf Hf O O O Hf O O O Hf O O O Hf O Hf O Hf O O O O O Zr O O Zr Zr O O O Zr Na O Zr O O Zr Na O", "tags": "111010101100111010101010011111110101000001110000000000011001110011110001112212122212112122222111111122121221212212112121112111222212211221112122111111111111111111111", "positions_angstrom": [[3.717, 5.169, 11.743], [7.505, 8.139, 9.548], [10.002, 3.05, 11.736], [5.884, 2.443, 5.376], [10.012, 2.707, 10.162], [0.564, 1.267, 5.291], [7.525, 1.681, 12.766], [8.22, 1.629, 8.176], [8.855, 6.03, 9.154], [4.298, 5.063, 10.219], [4.979, 0.571, 7.141], [3.121, 4.092, 7.559], [7.365, 10.011, 11.412], [0.65, 9.25, 9.746], [0.976, 9.172, 12.467], [8.508, 2.124, 5.136], [9.322, 8.243, 11.308], [9.2, 8.319, 5.753], [1.459, 8.111, 8.903], [8.0, 7.351, 5.147], [5.627, 1.082, 9.61], [5.835, 0.018, 8.394], [7.716, 8.444, 11.141], [1.862, 1.843, 8.653], [3.276, 1.653, 5.507], [4.412, 7.726, 8.954], [8.582, 2.141, 9.656], [3.226, 4.885, 8.988], [10.257, 5.686, 11.44], [4.464, 5.182, 13.251], [9.002, 4.666, 13.583], [0.893, 6.636, 9.277], [7.012, 6.582, 7.424], [10.253, 5.64, 9.817], [3.934, 6.487, 6.046], [2.965, 8.194, 9.523], [9.583, 1.3, 7.373], [5.411, 6.386, 5.351], [4.66, 1.943, 6.326], [0.157, 7.94, 5.104], [6.974, 6.236, 5.823], [2.524, 0.785, 17.031], [3.154, 1.866, 9.678], [10.186, 4.466, 12.522], [1.915, 0.639, 7.562], [9.534, 1.0, 5.769], [1.792, 3.168, 7.691], [2.84, 7.321, 5.186], [8.152, 7.243, 8.384], [7.395, 0.229, 7.988], [2.162, 9.77, 5.301], [4.149, 7.168, 7.487], [7.429, 4.682, 5.505], [3.195, 5.057, 6.271], [1.643, 8.293, 5.684], [4.54, 1.764, 11.947], [5.008, 6.513, 9.876], [9.048, 9.944, 5.502], [7.467, 2.858, 7.418], [6.913, 7.683, 12.277], [5.144, 3.667, 10.176], [8.363, 0.368, 12.387], [4.41, 3.12, 7.415], [1.981, 0.748, 5.916], [4.643, 2.114, 10.366], [0.674, 1.682, 9.711], [5.302, 9.067, 8.811], [10.433, 4.09, 9.413], [7.337, 3.072, 5.81], [9.196, 7.953, 7.356], [1.437, 8.235, 7.28], [10.469, 9.382, 11.24], [0.554, 8.02, 15.212], [0.548, 0.613, 18.901], [2.296, 0.526, 22.468], [0.544, 6.924, 22.892], [5.927, 8.688, 17.389], [2.3, 9.772, 20.884], [9.33, 8.078, 17.393], [5.797, 9.78, 20.88], [9.295, 0.527, 22.466], [5.797, 7.253, 21.081], [9.438, 9.702, 18.664], [5.796, 0.529, 22.465], [9.281, 2.908, 17.418], [2.035, 0.158, 14.314], [5.796, 2.003, 21.075], [7.306, 2.133, 17.345], [7.548, 8.366, 21.364], [7.547, 4.484, 22.837], [5.796, 5.779, 22.469], [0.548, 3.112, 21.366], [4.048, 4.483, 22.841], [0.543, 3.33, 19.196], [7.441, 7.234, 17.401], [0.573, 1.829, 17.249], [7.61, 5.89, 19.097], [3.975, 3.702, 19.164], [0.313, 5.834, 18.651], [7.521, 2.612, 15.403], [0.546, 4.482, 22.837], [9.297, 7.248, 21.071], [7.822, 0.538, 18.52], [7.55, 6.926, 22.891], [7.599, 8.635, 19.243], [7.547, 3.116, 21.363], [2.296, 7.245, 21.078], [9.762, 0.364, 11.467], [4.045, 8.364, 21.368], [9.203, 4.607, 18.722], [7.547, 9.734, 22.839], [0.545, 9.732, 22.835], [7.474, 3.298, 19.194], [2.297, 1.995, 21.076], [5.689, 0.847, 17.171], [4.039, 8.626, 19.166], [4.044, 6.925, 22.896], [5.928, 4.721, 18.835], [9.298, 1.998, 21.077], [2.657, 6.187, 17.59], [5.478, 6.201, 17.611], [2.051, 4.661, 18.778], [4.046, 3.115, 21.366], [4.093, 7.665, 17.292], [5.735, 3.416, 17.328], [2.318, 10.009, 18.785], [2.296, 5.775, 22.47], [5.796, 4.531, 20.882], [4.046, 1.675, 22.892], [4.048, 9.733, 22.841], [3.704, 10.475, 15.248], [7.545, 1.676, 22.89], [9.294, 9.776, 20.881], [4.062, 0.751, 19.054], [5.933, 10.046, 18.785], [9.297, 4.525, 20.88], [0.546, 1.673, 22.895], [0.642, 8.578, 19.212], [0.74, 7.264, 17.107], [0.502, 5.46, 15.974], [9.296, 5.778, 22.464], [5.313, 10.332, 13.986], [0.547, 8.361, 21.363], [2.299, 4.524, 20.885], [2.236, 3.352, 17.154], [2.254, 8.706, 17.222], [3.433, 4.913, 14.471], [0.269, 2.758, 15.337], [1.75, 4.217, 15.162], [4.205, 8.48, 15.457], [8.87, 10.086, 13.733], [4.072, 2.175, 17.525], [9.02, 3.977, 15.421], [4.855, 6.715, 13.491], [10.187, 0.153, 16.511], [5.575, 4.01, 13.336], [5.754, 2.047, 13.63], [1.586, 6.928, 12.861], [7.134, 7.499, 15.417], [5.993, 8.209, 14.03], [8.407, 5.294, 16.852], [4.276, 1.956, 15.286], [0.195, 9.788, 14.584], [2.404, 0.605, 12.03], [1.103, 4.52, 13.271]]}, "structure_after_r2SCAN": {"cell_angstrom": [10.5, 10.5, 28.0], "elements": "O O O O Si O O Si O Si O Si O O O O O Si Si O O Si Si Si O Si O O O Si O O O Si Si O O O Si O Si O O Si O Si O O Si O O O O O Si O O O O O O Si O Si Si O O O Si O O Si O O Hf O O O O O Hf O Hf Hf O O O Hf Hf O Hf Hf O O Hf Hf O O O O O O O O O Hf O O Hf Hf O O O O O O O Hf O O O Hf Hf Hf O Hf Hf O O O Hf O O O Hf O O O Hf O Hf O Hf O O O O O Zr O O Zr Zr O O O Zr Na O Zr O O Zr Na O", "tags": "111010101100111010101010011111110101000001110000000000011001110011110001112212122212112122222111111122121221212212112121112111222212211221112122111111111111111111111", "positions_angstrom": [[3.714, 5.119, 11.711], [7.478, 8.156, 9.507], [10.036, 3.01, 11.693], [5.884, 2.443, 5.376], [10.004, 2.692, 10.122], [0.564, 1.267, 5.291], [7.538, 1.663, 12.649], [8.22, 1.629, 8.176], [8.846, 6.041, 9.176], [4.311, 5.052, 10.193], [4.979, 0.571, 7.141], [3.121, 4.092, 7.559], [7.328, 9.935, 11.417], [0.631, 9.219, 9.69], [0.954, 9.117, 12.39], [8.508, 2.124, 5.136], [9.312, 8.19, 11.25], [9.2, 8.319, 5.753], [1.465, 8.079, 8.885], [8.0, 7.351, 5.147], [5.628, 1.075, 9.614], [5.835, 0.018, 8.394], [7.707, 8.385, 11.102], [1.862, 1.843, 8.653], [3.276, 1.653, 5.507], [4.409, 7.722, 8.954], [8.565, 2.124, 9.661], [3.223, 4.883, 8.984], [10.326, 5.657, 11.389], [4.481, 5.162, 13.2], [9.039, 4.634, 13.494], [0.902, 6.595, 9.209], [7.012, 6.582, 7.424], [10.262, 5.618, 9.77], [3.934, 6.487, 6.046], [2.957, 8.168, 9.53], [9.583, 1.3, 7.373], [5.411, 6.386, 5.351], [4.66, 1.943, 6.326], [0.157, 7.94, 5.104], [6.974, 6.236, 5.823], [2.538, 0.626, 16.872], [3.148, 1.873, 9.679], [10.237, 4.43, 12.451], [1.915, 0.639, 7.562], [9.534, 1.0, 5.769], [1.792, 3.168, 7.691], [2.84, 7.321, 5.186], [8.152, 7.243, 8.384], [7.395, 0.229, 7.988], [2.162, 9.77, 5.301], [4.149, 7.168, 7.487], [7.429, 4.682, 5.505], [3.195, 5.057, 6.271], [1.643, 8.293, 5.684], [4.526, 1.784, 11.929], [5.014, 6.507, 9.869], [9.048, 9.944, 5.502], [7.467, 2.858, 7.418], [6.928, 7.563, 12.202], [5.167, 3.663, 10.133], [8.349, 0.323, 12.328], [4.41, 3.12, 7.415], [1.981, 0.748, 5.916], [4.647, 2.121, 10.348], [0.669, 1.662, 9.697], [5.281, 9.074, 8.81], [10.394, 4.068, 9.351], [7.337, 3.072, 5.81], [9.196, 7.953, 7.356], [1.437, 8.235, 7.28], [10.444, 9.336, 11.17], [0.574, 7.867, 15.034], [0.561, 0.452, 18.736], [2.301, 0.355, 22.28], [0.548, 6.754, 22.704], [5.916, 8.53, 17.226], [2.304, 9.602, 20.696], [9.336, 7.91, 17.22], [5.802, 9.609, 20.692], [9.3, 0.356, 22.278], [5.801, 7.082, 20.893], [9.448, 9.547, 18.472], [5.801, 0.359, 22.277], [9.292, 2.757, 17.241], [2.032, 0.086, 14.182], [5.801, 1.832, 20.887], [7.314, 1.97, 17.164], [7.552, 8.196, 21.176], [7.552, 4.313, 22.649], [5.801, 5.608, 22.281], [0.553, 2.941, 21.178], [4.052, 4.313, 22.653], [0.549, 3.169, 19.017], [7.436, 7.086, 17.245], [0.582, 1.683, 17.094], [7.616, 5.728, 18.94], [3.986, 3.548, 18.989], [0.316, 5.674, 18.486], [7.524, 2.487, 15.235], [0.551, 4.311, 22.649], [9.302, 7.077, 20.883], [7.828, 0.367, 18.324], [7.554, 6.756, 22.703], [7.603, 8.472, 19.057], [7.552, 2.946, 21.175], [2.301, 7.074, 20.89], [9.73, 0.307, 11.395], [4.05, 8.194, 21.18], [9.211, 4.453, 18.552], [7.552, 9.564, 22.651], [0.55, 9.561, 22.647], [7.484, 3.128, 19.011], [2.301, 1.824, 20.888], [5.686, 0.693, 16.98], [4.028, 8.443, 18.979], [4.049, 6.754, 22.708], [5.942, 4.565, 18.649], [9.302, 1.827, 20.889], [2.659, 6.012, 17.398], [5.474, 6.049, 17.443], [2.05, 4.513, 18.606], [4.051, 2.945, 21.178], [4.087, 7.51, 17.096], [5.752, 3.256, 17.156], [2.319, 9.836, 18.605], [2.301, 5.605, 22.282], [5.801, 4.36, 20.694], [4.051, 1.504, 22.704], [4.053, 9.563, 22.653], [3.719, 10.417, 15.086], [7.55, 1.506, 22.702], [9.299, 9.605, 20.693], [4.074, 0.584, 18.887], [5.938, 9.89, 18.598], [9.302, 4.354, 20.692], [0.551, 1.503, 22.707], [0.642, 8.413, 19.031], [0.732, 7.103, 16.929], [0.487, 5.266, 15.847], [9.301, 5.607, 22.276], [5.375, 10.314, 13.89], [0.552, 8.191, 21.175], [2.304, 4.353, 20.697], [2.238, 3.184, 17.018], [2.243, 8.53, 17.054], [3.457, 4.898, 14.433], [0.305, 2.597, 15.174], [1.806, 4.071, 15.051], [4.211, 8.442, 15.313], [8.86, 10.05, 13.677], [4.083, 2.034, 17.381], [9.061, 3.846, 15.278], [4.833, 6.709, 13.401], [10.19, -0.01, 16.381], [5.613, 4.013, 13.298], [5.798, 2.041, 13.574], [1.594, 6.893, 12.883], [7.156, 7.399, 15.272], [6.02, 8.174, 13.919], [8.388, 5.136, 16.699], [4.237, 1.918, 15.166], [0.214, 9.666, 14.45], [2.31, 0.718, 11.922], [1.16, 4.436, 13.186]]}, "run_times": ["melt and quench of 2 cells with the learned potential PET-MAD, 64 runs (165 atoms): 2,110 to 6,546 s each on 4 vCPUs (AMD EPYC, Intel Xeon).", "r²SCAN relaxation, 128 runs (165 atoms): 109 to 1,124 s each on 16 vCPUs (AMD EPYC, Intel Xeon).", "HSE06 single point, 4 runs (165 atoms): 453 to 757 s each on 16 vCPUs (AMD EPYC)."]}